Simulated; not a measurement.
{"material": "amorphous SiO₂/largely crystalline HfO₂ with an oxide layer of 50% Sc and 50% Te", "family": "dipole layers between amorphous silica and largely crystalline hafnia", "design": {"dopant": "Sc", "codopant": "Te", "share": 50}, "added_cations_1e14_per_cm2": {"Sc": 3.63, "Te": 3.63}, "method": "Learned potentials made this structure. NEP89 quenched the two films, and PET-MAD relaxed them, and then, with every mass set to 25 u, melted the middle of the stack at 5000 K, held it at 3200 K for 4.5 ps, cooled it to 1400 K in 9 ps and then to 100 K, and relaxed it. r²SCAN at 500 eV (PAW, Γ point, dipole correction) then relaxed it for up to 12 steps, towards 0.12 eV/Å. Atoms tagged 0 stayed where the potentials put them, and those tagged 2 moved as one body. The undoped stacks' and crystalline oxides' values were calculated beforehand in the DFT code, with the same PAW files. A threshold shift is the vacuum step of a blank, which is the same stack with a layer of HfO₂, less this stack's.", "check_against_measurements": "This method missed its check: for six elements, differences between mean shifts were 0.32 V off, where 0.25 was allowed and predicting no change gives 0.44. That supports a large change's direction, and not its size. The other quantities are unchecked. Measured with Sc alone, in other stacks: −0.05 V for a whole film of its oxide, with fixed charge taken out (Adachi et al., ECS Transactions 11(4), 157, 2007). No measured shift was compared for Te.", "limits": "There is no silicon channel, gate metal or fixed charge, and the layer was put at the interface by hand. The potentials have no explicit long-range electrostatics. PET-MAD's energies favour large dipoles more than r²SCAN's do, so it probably exaggerates differences between layers. The slab's free faces can set its gap. The melt's height is fixed by an assumed volume for each oxide, which the added thickness mostly repeats.", "note": "This is one small glass. Its step scatters from glass to glass by 0.6 to 1.2 V, depending on the layer, so only the mean of many is a prediction. A state's shares are as the DFT code divides it among the atoms, and another division would give other shares.", "zero_of_the_shifts": "The blank only adds HfO₂ to HfO₂, which should shift nothing, yet its vacuum step lies 0.26 ± 0.05 V from that of the stack with no layer, for an unknown cause. So the zero of these shifts is unsure by about that much, and those from the blank were mostly more negative than the measured ones.", "threshold_shift_of_all_cells_V": {"mean": -0.511, "standard_error": 0.065, "cells": 126, "mean_from_the_stack_with_no_layer": -0.248}, "r2SCAN": {"vacuum_step_hafnia_less_silica_eV": -1.68, "slab_gap_eV": 3.346, "highest_filled_state_shares": {"O": 0.95, "Si": 0.02, "Hf": 0.01, "Sc": 0.02, "Te": 0.0}, "lowest_empty_state_shares": {"O": 0.43, "Si": 0.0, "Hf": 0.07, "Sc": 0.02, "Te": 0.48}, "threshold_shift_V": 0.16, "largest_force_left_eV_per_angstrom": 0.143, "dopants": {"Sc": {"effective_coordination_number": 4.61, "oxygen_bond_angstrom": 2.055, "share_of_its_oxygens_on_Si": 0.53, "share_of_its_oxygens_on_Hf": 0.27}, "Te": {"effective_coordination_number": 3.6, "oxygen_bond_angstrom": 1.962, "share_of_its_oxygens_on_Si": 0.33, "share_of_its_oxygens_on_Hf": 0.47}}, "Si_O_Si_bridges": 41, "oxygens_on_one_Si": 14, "O_O_bonds": 0}, "structure_from_the_learned_potentials": {"cell_angstrom": [10.5, 10.5, 30.0], "elements": "O Si O Si O O O Si O O Si Si O O Si Si O Si O Si O O O O O O Si O O Si Si O Si O O O O O O O O O Si O Si Si Si Si O O O O O O O O Si Si O O O O Si Si O O Si O O O O Si O O Hf O Hf O O O O O O O Hf Hf O Hf O O O O O O O O O O O Hf O Hf O O O Hf Hf O Hf O Hf O O O O Hf O O O O O Hf Hf Hf O Hf O Hf O O O O O Hf Hf O Hf Hf Hf O Hf O Hf O O O Sc Te Te O Te Sc Te O O O O O O Sc O O Sc O O O", "tags": "1001101011100111000101100011100111001000000110010111100010001011001111101211211111111112221221112222222121112221222121212221111122212112222111221111111111111111111111", "positions_angstrom": [[7.358, 9.24, 15.887], [8.084, 5.656, 6.857], [2.458, 1.23, 8.054], [8.521, 9.981, 11.913], [4.16, 6.467, 10.242], [4.621, 7.228, 5.762], [2.44, 3.161, 10.091], [8.967, 0.831, 7.442], [5.402, 6.374, 12.554], [6.195, 7.998, 10.627], [2.846, 3.508, 11.601], [7.81, 8.662, 7.059], [7.625, 8.585, 8.692], [0.189, 5.4, 12.729], [1.588, 6.25, 12.317], [6.659, 9.248, 9.785], [8.011, 5.58, 8.486], [2.859, 3.557, 6.024], [8.404, 7.239, 6.53], [4.957, 7.336, 11.378], [5.014, 1.647, 7.5], [7.348, 10.283, 10.84], [9.113, 0.93, 12.435], [6.356, 9.006, 6.427], [0.539, 3.223, 8.222], [4.599, 8.04, 8.226], [5.49, 2.078, 11.54], [8.578, 6.644, 11.048], [10.165, 8.075, 18.88], [5.016, 5.669, 6.176], [3.93, 6.607, 8.652], [4.77, 0.696, 11.994], [1.214, 7.404, 9.46], [2.684, 5.07, 12.067], [9.648, 1.973, 6.493], [4.716, 5.544, 7.754], [1.027, 0.614, 10.95], [10.43, 6.488, 9.21], [6.643, 5.344, 6.092], [5.637, 10.237, 9.016], [2.336, 6.854, 8.41], [2.965, 3.714, 7.636], [6.07, 1.26, 8.647], [6.847, 2.428, 12.359], [4.271, 9.94, 12.912], [10.417, 3.417, 6.703], [4.815, 8.59, 6.696], [9.661, 6.374, 15.494], [9.85, 0.458, 8.736], [5.436, 9.782, 14.086], [7.516, 1.027, 14.462], [1.868, 2.765, 12.625], [1.5, 7.182, 11.041], [3.967, 4.629, 5.429], [7.546, 1.38, 8.0], [0.984, 8.976, 9.301], [7.042, 9.923, 14.459], [3.644, 0.997, 6.911], [3.87, 9.921, 6.481], [9.304, 4.615, 6.472], [4.418, 3.248, 11.857], [1.226, 3.705, 5.721], [9.053, 5.814, 9.712], [8.123, 1.974, 13.252], [8.76, 9.914, 6.654], [3.258, 1.998, 5.665], [0.155, 10.195, 9.972], [4.137, 8.611, 11.992], [5.861, 2.16, 9.969], [9.094, 3.246, 13.491], [7.946, 4.089, 17.086], [2.073, 2.758, 8.588], [10.076, 2.381, 18.815], [3.192, 9.076, 22.749], [8.52, 3.776, 19.045], [8.454, 7.778, 20.996], [1.44, 7.961, 23.034], [1.495, 7.351, 20.807], [1.168, 0.007, 20.047], [9.23, 4.361, 10.564], [9.773, 9.948, 17.264], [3.369, 6.851, 18.289], [4.878, 2.431, 20.997], [2.231, 7.034, 13.56], [3.318, 0.771, 20.344], [1.402, 3.445, 19.148], [8.367, 0.168, 20.001], [10.191, 0.048, 24.137], [8.44, 4.146, 24.563], [4.938, 4.145, 24.571], [0.184, 5.164, 15.584], [8.442, 1.34, 24.512], [1.443, 9.4, 24.561], [4.869, 7.812, 20.929], [6.66, 2.762, 19.112], [2.893, 4.699, 19.819], [10.19, 9.076, 22.748], [8.439, 9.398, 24.563], [4.94, 6.589, 24.513], [3.192, 5.296, 24.139], [10.188, 1.299, 22.552], [3.192, 0.045, 24.14], [1.437, 6.59, 24.506], [8.5, 2.642, 20.916], [1.436, 1.341, 24.51], [10.032, 1.177, 20.478], [10.062, 6.687, 20.334], [5.823, 4.688, 14.846], [6.691, 0.046, 24.139], [3.193, 3.826, 22.748], [8.439, 2.71, 23.037], [8.993, 6.822, 16.919], [6.686, 3.827, 22.75], [3.192, 1.299, 22.557], [4.941, 9.397, 24.566], [3.209, 5.146, 16.786], [6.685, 6.55, 22.557], [10.285, 7.647, 14.765], [6.688, 9.078, 22.747], [1.327, 2.425, 20.945], [10.19, 6.548, 22.553], [8.439, 7.961, 23.037], [6.689, 5.295, 24.141], [1.048, 9.499, 18.309], [8.105, 5.549, 19.819], [8.348, 8.548, 17.538], [2.973, 4.546, 14.895], [3.355, 6.563, 20.425], [1.443, 4.148, 24.563], [3.192, 6.549, 22.556], [4.944, 1.34, 24.515], [1.383, 0.714, 17.169], [8.442, 6.587, 24.507], [4.764, 3.664, 19.367], [6.684, 6.942, 20.347], [10.192, 3.824, 22.748], [4.94, 7.959, 23.038], [1.442, 2.71, 23.036], [10.191, 5.296, 24.136], [2.099, 8.565, 16.601], [6.711, 1.202, 20.458], [9.694, 9.334, 11.039], [4.94, 2.709, 23.04], [6.689, 1.301, 22.555], [5.145, 0.068, 20.125], [7.896, 9.244, 13.217], [1.124, 3.965, 14.369], [6.884, 5.406, 16.195], [3.91, 8.397, 17.283], [1.019, 2.093, 14.827], [10.412, 1.047, 16.041], [4.277, 5.817, 14.03], [8.737, 5.086, 12.316], [4.054, 6.882, 15.811], [4.815, 4.312, 17.457], [6.82, 7.995, 18.66], [8.242, 5.832, 14.793], [2.761, 10.154, 13.52], [3.083, 9.461, 18.803], [1.154, 0.926, 12.936], [5.282, 5.43, 20.148], [3.23, 2.193, 19.011], [1.461, 8.607, 14.633], [0.266, 10.278, 14.597], [1.784, 3.957, 17.305], [10.485, 4.871, 19.534]]}, "structure_after_r2SCAN": {"cell_angstrom": [10.5, 10.5, 30.0], "elements": "O Si O Si O O O Si O O Si Si O O Si Si O Si O Si O O O O O O Si O O Si Si O Si O O O O O O O O O Si O Si Si Si Si O O O O O O O O Si Si O O O O Si Si O O Si O O O O Si O O Hf O Hf O O O O O O O Hf Hf O Hf O O O O O O O O O O O Hf O Hf O O O Hf Hf O Hf O Hf O O O O Hf O O O O O Hf Hf Hf O Hf O Hf O O O O O Hf Hf O Hf Hf Hf O Hf O Hf O O O Sc Te Te O Te Sc Te O O O O O O Sc O O Sc O O O", "tags": "1001101011100111000101100011100111001000000110010111100010001011001111101211211111111112221221112222222121112221222121212221111122212112222111221111111111111111111111", "positions_angstrom": [[7.147, 9.314, 15.944], [8.084, 5.656, 6.857], [2.458, 1.23, 8.054], [8.489, 9.962, 11.943], [4.17, 6.449, 10.232], [4.621, 7.228, 5.762], [2.448, 3.079, 10.099], [8.967, 0.831, 7.442], [5.333, 6.428, 12.589], [6.2, 7.971, 10.62], [2.784, 3.435, 11.624], [7.81, 8.662, 7.059], [7.625, 8.585, 8.692], [0.151, 5.318, 12.731], [1.551, 6.149, 12.287], [6.649, 9.236, 9.787], [8.011, 5.58, 8.486], [2.859, 3.557, 6.024], [8.404, 7.239, 6.53], [4.935, 7.345, 11.365], [5.014, 1.647, 7.5], [7.34, 10.262, 10.845], [9.052, 0.924, 12.448], [6.356, 9.006, 6.427], [0.539, 3.223, 8.222], [4.599, 8.04, 8.226], [5.472, 2.084, 11.541], [8.566, 6.591, 11.052], [9.964, 7.751, 18.689], [5.016, 5.669, 6.176], [3.93, 6.607, 8.652], [4.771, 0.692, 11.977], [1.214, 7.402, 9.468], [2.666, 5.021, 11.954], [9.648, 1.973, 6.493], [4.716, 5.544, 7.754], [1.014, 0.639, 10.889], [10.43, 6.488, 9.21], [6.643, 5.344, 6.092], [5.637, 10.237, 9.016], [2.336, 6.854, 8.41], [2.965, 3.714, 7.636], [6.07, 1.26, 8.647], [6.843, 2.456, 12.326], [4.217, 9.93, 12.848], [10.417, 3.417, 6.703], [4.815, 8.59, 6.696], [9.59, 6.416, 15.409], [9.85, 0.458, 8.736], [5.327, 9.733, 14.058], [7.379, 1.019, 14.436], [1.765, 2.756, 12.647], [1.457, 7.15, 11.053], [3.967, 4.629, 5.429], [7.546, 1.38, 8.0], [0.984, 8.976, 9.301], [6.915, 9.921, 14.461], [3.644, 0.997, 6.911], [3.87, 9.921, 6.481], [9.304, 4.615, 6.472], [4.367, 3.216, 11.916], [1.226, 3.705, 5.721], [9.067, 5.796, 9.698], [8.066, 1.96, 13.273], [8.76, 9.914, 6.654], [3.258, 1.998, 5.665], [0.136, 10.188, 9.964], [4.096, 8.644, 11.876], [5.831, 2.17, 9.964], [9.064, 3.186, 13.599], [7.84, 3.803, 16.751], [2.073, 2.758, 8.588], [9.775, 1.88, 18.421], [2.901, 8.518, 22.36], [8.284, 3.318, 18.658], [8.149, 7.277, 20.598], [1.149, 7.404, 22.645], [1.213, 6.787, 20.465], [0.933, -0.488, 19.768], [9.288, 4.33, 10.499], [9.753, 9.442, 16.826], [3.142, 6.592, 18.057], [4.655, 1.903, 20.591], [2.249, 6.915, 13.507], [3.13, 0.241, 19.958], [1.142, 2.87, 18.618], [8.094, -0.368, 19.301], [9.9, -0.509, 23.748], [8.148, 3.588, 24.174], [4.647, 3.588, 24.181], [0.248, 5.351, 15.714], [8.151, 0.782, 24.123], [1.151, 8.842, 24.172], [4.571, 7.286, 20.559], [6.408, 2.292, 18.683], [2.577, 4.277, 19.118], [9.898, 8.518, 22.359], [8.148, 8.84, 24.174], [4.649, 6.031, 24.124], [2.9, 4.738, 23.75], [9.896, 0.741, 22.163], [2.901, -0.513, 23.751], [1.146, 6.032, 24.117], [8.213, 2.035, 20.534], [1.145, 0.784, 24.12], [9.81, 0.682, 20.079], [9.788, 6.189, 19.943], [5.859, 4.44, 14.554], [6.399, -0.511, 23.75], [2.902, 3.268, 22.359], [8.147, 2.153, 22.648], [8.685, 6.858, 16.693], [6.395, 3.269, 22.36], [2.901, 0.741, 22.168], [4.65, 8.839, 24.177], [2.851, 4.88, 16.657], [6.394, 5.992, 22.168], [10.164, 7.582, 14.498], [6.397, 8.52, 22.358], [0.964, 1.981, 20.522], [9.899, 5.99, 22.164], [8.148, 7.404, 22.648], [6.398, 4.737, 23.752], [0.911, 9.055, 17.989], [7.817, 5.029, 19.503], [8.072, 8.531, 17.602], [2.763, 4.407, 14.729], [3.079, 6.012, 20.074], [1.152, 3.59, 24.174], [2.9, 5.992, 22.166], [4.652, 0.782, 24.126], [1.16, 0.448, 17.066], [8.15, 6.029, 24.118], [4.515, 3.169, 18.916], [6.38, 6.415, 19.971], [9.9, 3.266, 22.359], [4.649, 7.401, 22.649], [1.151, 2.152, 22.646], [9.9, 4.738, 23.747], [2.08, 8.301, 16.316], [6.462, 0.736, 20.03], [9.693, 9.343, 11.075], [4.648, 2.151, 22.651], [6.398, 0.743, 22.166], [4.969, -0.463, 19.752], [7.819, 9.247, 13.246], [0.863, 3.792, 14.529], [6.862, 5.203, 15.902], [3.878, 8.053, 17.039], [0.824, 1.868, 14.753], [10.221, 0.71, 15.848], [4.207, 5.527, 13.887], [8.735, 5.003, 12.248], [4.044, 6.533, 15.726], [4.488, 3.959, 17.104], [6.459, 7.509, 18.318], [8.305, 5.648, 14.632], [2.703, 10.112, 13.43], [2.92, 9.138, 18.54], [1.099, 0.875, 12.866], [4.948, 4.878, 19.862], [2.993, 1.718, 18.667], [1.385, 8.486, 14.404], [0.162, 10.107, 14.333], [1.475, 3.428, 16.774], [10.212, 4.368, 19.079]]}, "run_times": ["melt and quench of 2 cells with the learned potential PET-MAD, 64 runs (166 atoms): 2,055 to 4,814 s each on 4 vCPUs (AMD EPYC, Intel Xeon).", "r²SCAN relaxation, 128 runs (166 atoms): 116 to 928 s each on 16 vCPUs (AMD EPYC, Intel Xeon).", "HSE06 single point, 4 runs (166 atoms): 445 to 542 s each on 16 vCPUs (AMD EPYC)."]}